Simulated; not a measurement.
{"material": "amorphous La₄₆Hf₃₈Si₁₆ oxynitride with 6% N", "nominal_atomic_percent": {"Hf": 13.98, "La": 16.92, "N": 3.79, "O": 59.42, "Si": 5.89}, "how_its_cells_were_made": "The learned potential PET-MAD-S 1.6 cooled 6 melts of about 100 atoms (starting temperature 4300 to 4500 K) at 94 to 99 K/ps, with its pressure corrected to DFT's, to 45% of their starting temperature, and then to 300 K in a few ps. VASP, in r²SCAN+rVV10 without spin, then relaxed each glass's atoms and volume at 0 K. Springs kept the hot anions from pairing. So fast a quench leaves more disorder than a real glass has, and the composition may really crystallise or unmix.", "cells": 6, "density": {"method": "The volume that VASP's r²SCAN+rVV10 gave after the learned potential's quench.", "known_error": "It was 4% from the measured density (root mean square) in 45 oxide glasses and dense films.", "g_per_cm3": 6.85}, "thermal_conductivity": {"method": "Calculated by the harmonic theory of Allen and Feldman, in r²SCAN+rVV10 without spin, by our plane-wave PAW DFT code. That relaxed each cell's atoms again at its volume, to 0.003 eV/Å, and found its force constants by perturbation theory, at 500 eV and Γ. They were interpolated to 4×4×4 wavevectors, with the long-ranged forces of the Born charges. A mode's diffusivity sums its couplings to the others by the heat flux, and we gave that sum's delta function a Gaussian's standard deviation of 0.95 to 1 meV, which is four spacings of the lower half of the modes. The modes have Bose–Einstein statistics, and the structure is frozen at every temperature. Anharmonicity, the long free paths of sound waves, any electrons' heat and a film's interfaces are left out.", "known_error": "It usually reads low, and it failed its check on films. For about 55 bulk oxide glasses at room temperature, it gave a median 0.8 of the measured value, and 0.65 to 1.1 for eight in ten. About a quarter of those were measured as diffusivities, which we multiplied by our own heat capacities. For 19 oxide and nitride films the median was 0.8 too, but that range was 0.5 to 1.6, and it predicted the changes between one laboratory's films no better than assuming none. In–Zn and In–Ga–Zn oxides read 0.45 to 0.75, and no oxide of Hf or Zr could be checked. Other temperatures are nearly unchecked, and the cold values can be much lower still, as Si₃N₄'s was at 100 K.", "numerical_tests": "In tests on three to fourteen oxide cells each, other k-points, a higher cutoff or HSE06 moved the value at 300 K by under 2%. Twice the atoms moved Al₂O₃'s by 2%, and SiO₂'s by −1 ± 8%. VASP's force constants, with our own sum, agreed within 3% in two cells.", "cautions": ["Some of these results are doubtful; see the notes after them."], "at_300_k_w_per_m_k": 0.683, "its_standard_error_over_the_cells": 0.01, "by_cell_at_300_k_w_per_m_k": {"1": 0.698, "2": 0.654, "3": 0.704, "4": 0.717, "5": 0.661, "6": 0.663}, "thermal_diffusivity_at_300_k_mm2_per_s": 0.312, "by_temperature_w_per_m_k": {"100 K": 0.375, "150 K": 0.497, "200 K": 0.582, "250 K": 0.642, "300 K": 0.683, "400 K": 0.733, "500 K": 0.761, "600 K": 0.777}, "notes_on_the_results": {"cautions": ["In cell 1, some interpolated modes away from Γ are imaginary, and are left out."]}}, "minimum_thermal_conductivity": {"method": "Cahill and Pohl's formula, for comparison, with the speeds of sound from Voigt's averages of VASP's r²SCAN+rVV10 elastic constants. For those a learned potential proposed how the ions follow a strain.", "known_error": "For about 75 oxides and nitrides, the value at 300 K was a median 1.0 times the measured one, and 0.7 to 1.6 for eight in ten. Such cells' Young's moduli average about a fifth under the measured ones, so the speeds are probably a tenth low.", "longitudinal_and_transverse_speeds_km_per_s": [4.47, 2.31], "at_300_k_w_per_m_k": 0.78, "at_high_temperature_w_per_m_k": 0.85}, "thermodynamics": {"method": "Our harmonic sums over the same r²SCAN+rVV10 modes of our DFT code, at constant volume.", "known_error": "They weren't checked against measurements. They leave out anharmonicity, expansion, the glass transition and the configurational entropy.", "heat_capacity_j_per_g_k": {"100 K": 0.149, "150 K": 0.212, "200 K": 0.259, "250 K": 0.294, "300 K": 0.319, "400 K": 0.352, "500 K": 0.371, "600 K": 0.383}, "vibrational_entropy_at_300_k_j_per_k_and_mole_of_atoms": 22.1, "zero_point_energy_mev_per_atom": 65.8}, "vibrations": {"method": "Our sums over the same harmonic r²SCAN+rVV10 modes and Allen–Feldman diffusivities of our DFT code, with the cells pooled. A participation ratio is 1 where all atoms share a mode's energy equally.", "known_error": "They weren't checked against measurements. In four cells of various glasses, VASP's wavenumbers agreed within about 5 cm⁻¹ (root mean square). So small a cell describes the lowest band poorly, and overstates a localised mode's participation ratio.", "columns": ["per cent of the modes", "their mean diffusivity in mm²/s", "per cent of the conductivity at 300 K", "their mean participation ratio at Γ", "per cent of the infrared intensity at Γ, by the Born charges of every cell"], "by_wavenumber_per_cm": {"0 to 100": [12.8, 0.497, 26.3, 0.23, 1.5], "100 to 200": [20.8, 0.331, 27.5, 0.32, 9.0], "200 to 300": [15.9, 0.238, 14.0, 0.35, 20.0], "300 to 400": [13.6, 0.286, 12.8, 0.3, 20.7], "400 to 500": [11.7, 0.288, 9.7, 0.28, 14.9], "500 to 600": [10.4, 0.27, 6.8, 0.28, 12.1], "600 to 700": [4.7, 0.201, 1.9, 0.16, 4.0], "700 to 800": [3.1, 0.07, 0.4, 0.08, 3.5], "800 to 900": [3.1, 0.063, 0.2, 0.06, 5.4], "900 to 1000": [3.2, 0.088, 0.3, 0.07, 6.9], "1000 to 1100": [0.7, 0.06, 0.0, 0.04, 1.9], "1100 to 1200": [0.1, 0.017, 0.0, 0.02, 0.2]}}, "dielectric_response": {"method": "Perturbation theory in r²SCAN+rVV10 by our DFT code, on a shifted 2×2×2 mesh, with the ions' part from the harmonic modes at Γ. One soft mode can dominate that part in a cell, so these are medians over every cell.", "known_error": "These weren't themselves checked against measurements. In 356 oxide cells both constants were a median 2% above those of a method in VASP, whose static constant erred by about 25% against measured oxides. That one was 1.6 to 1.8 times too high for five of nine films with much La or Zr, and only 0.4 to 0.6 of the four highest measured constants, those of Nb₂O₅, SrTa₂O₆, LaLuO₃ and a bismuth borate.", "electronic_dielectric_constant": 4.05, "static_dielectric_constant": 19.9, "mean_born_charges_e": {"Hf": 4.67, "La": 4.13, "N": -2.86, "O": -2.42, "Si": 3.22}}, "run_times": ["r²SCAN+rVV10 relaxation, perturbation theory with a field and Allen–Feldman sums in our DFT code, 6 runs (98 to 103 atoms): 690 to 874 s each on 16 vCPUs (AMD EPYC)."]}